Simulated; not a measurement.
{"formula": "BiMgSc2O6", "space_group": "R3", "property": "electric field gradients and quadrupole couplings", "method": {"name": "r²SCAN", "program": "dft", "known_error": "In our tests on 74 crystals, none a known magnet or with a U, 83 quadrupole couplings lay typically 10% from the measured ones, but small ones can be far off, and in four salts with nearly degenerate d orbitals Fe's Mössbauer splittings were mostly 1.6 to 3 times too large."}, "notes": ["The gradients are for atoms at rest. Vzz is the tensor's principal value of largest size. A coupling is the size of eQVzz/h, for the isotope's tabulated quadrupole moment Q (Stone, IAEA, INDC(NDS)-0833, 2021, and for Bi arXiv:2503.19488). A site's number counts its element's sites in the structure's order. The gradients are calculated with harder PAW data than usual, which can change the gradients at elements other than Bi by about a tenth.", "Spin–orbit coupling is left out, which can move the gradients at and beside Bi. In our tests it moved some heavy elements' by next to nothing, and Bi's in Bi₂Se₃ by over half.", "The gradients are those of the magnetic state, whose order, uneven filling of the orbitals or slight distortion can give a site a gradient or an asymmetry that the structure's symmetry forbids. Where it makes a site's atoms differ, the largest is given. An NQR line leaves out the hyperfine field of that order, which would split it.", "The remaining notes are on the crystal's structure and ground state.", "r²SCAN can choose the wrong magnetic order, or give one to a crystal that really has none."], "caution": "The crystal's structure or ground state is in some doubt; see the notes after the results.", "structure": {"cell": {"a": 5.435, "c": 14.383}, "sites": [["Bi", "3a", 0, 0, 0], ["Mg", "3a", 0, 0, 0.4944], ["Sc", "3a", 0, 0, 0.2809], ["Sc", "3a", 0, 0, 0.7875], ["O", "9b", 0.008, 0.7019, 0.8868], ["O", "9b", 0.0313, 0.395, 0.055]], "relaxed_in": "r²SCAN", "starting_structure": "a calculated one from the Alexandria database"}, "values": {"sites": {"Bi": {"Vzz_1e21_V_per_m2": 6.47, "asymmetry": 0.0, "Vzz_axis": "along c", "isotope": "209Bi", "quadrupole_coupling_size_MHz": 66.0, "highest_NQR_line_MHz": 11.0}, "Mg": {"Vzz_1e21_V_per_m2": 0.47, "asymmetry": 0.0, "isotope": "25Mg", "quadrupole_coupling_size_MHz": 2.25, "highest_NQR_line_MHz": 0.674}, "Sc1": {"Vzz_1e21_V_per_m2": 1.86, "asymmetry": 0.0, "isotope": "45Sc", "quadrupole_coupling_size_MHz": 9.88, "highest_NQR_line_MHz": 2.12}, "Sc2": {"Vzz_1e21_V_per_m2": 1.51, "asymmetry": 0.0, "isotope": "45Sc", "quadrupole_coupling_size_MHz": 8.06, "highest_NQR_line_MHz": 1.73}, "O1": {"Vzz_1e21_V_per_m2": 5.31, "asymmetry": 0.13, "isotope": "17O", "quadrupole_coupling_size_MHz": 3.29, "highest_NQR_line_MHz": 0.983}, "O2": {"Vzz_1e21_V_per_m2": 7.17, "asymmetry": 0.23, "isotope": "17O", "quadrupole_coupling_size_MHz": 4.44, "highest_NQR_line_MHz": 1.32}}}, "ground_state": {"method": "r²SCAN", "program": "dft", "energy_above_hull_meV_per_atom": 98, "magnetic_order": "antiferromagnetic"}, "notes_on_the_results": {"notes": ["By Löwdin's projections, Bi's p orbital along the axis of Vzz holds 0.57 electrons, and the two across it 0.56 each on average. These counts move charge from anions to cations, so they compare only between sites with like neighbours, and to about 0.03 electron. In our tests an imbalance of under 0.2 electron followed the gradient poorly.", "The remaining notes are on the crystal's structure and ground state.", "Where a spin is spread over several atoms, as here, the gap in r²SCAN was typically about half of HSE06's in our tests.", "By the formula's charges, its Bi has a partly filled s shell, so in the real crystal those ions may split into two valences, and have no moments. In our tests the lowest forms of BaBiO₃, SrBiO₃ and BiO₂ had two Bi sites and no moments."]}, "run_times": {"this_property": ["r²SCAN single point with electric field gradients (20 atoms, 400 k-points, spin-polarised, 800 eV cutoff): 85 s on 16 vCPUs (Intel Xeon).", "r²SCAN single point (20 atoms, 400 k-points, spin-polarised): 58 s on 16 vCPUs (AMD EPYC).", "Together these used 38 vCPU-minutes."]}}